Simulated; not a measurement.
{"formula": "LiCoAlF6", "space_group": "P4_2nm", "property": "orbital make-up of the electronic states", "method": {"name": "r²SCAN+U (U = 2.3 eV on Co), with Löwdin's projections of the states", "program": "our DFT code", "known_error": "In our tests on eleven compounds of Cr to Ni, VASP's U, which acts on other orbitals than our DFT code's, gave the d states 1 to 9 points more of the valence edge, in one made the lowest empty state another band's, and moved the d states' centre up by up to 0.4 eV and the anion's p down by up to 0.6 in the five where those were compared, while another choice of orbitals often changes a share by 10 to 60% of itself."}, "notes": ["Our DFT code projects the states on free atoms' orbitals, made orthogonal by Löwdin's method, and our own script averages over energy, so counts and shares are approximate.", "A shell's centre is the mean energy of the middle 80% of its filled states, over all its element's atoms, and its marks are the means around their 10% and 90% points. Its count includes its share of the bonds, so a formally empty shell has one too.", "What a shell has below the lowest energy that is counted, as in the 2s bands of N, O and F, is left out, so its count can be short.", "Energies are from the valence-band top, and states are counted down to −12 eV. A shell may have gaps between its marks, so its centre is a mean and needn't be a level. Weight in a distant band can pull a mark far out, and the centre too.", "The U lowers the filled states of the shell that it acts on and raises the empty ones, so these figures depend on its size.", "The shares of the highest filled and the lowest empty state are means over any states that are degenerate with them. Those within 0.3 eV can differ, since a flatter band nearby can outweigh that state.", "Most metals' empty p shells aren't projected on, so their neighbours' counts and shares take in part of that weight.", "The remaining notes are on the crystal's structure and ground state.", "In our tests on five chlorides and bromides, the gap in r²SCAN with a U was up to 1.5 eV too narrow. We have tested no fluoride, whose gap may be several eV too narrow.", "r²SCAN+U can choose the wrong magnetic order, or give one to a crystal that really has none."], "caution": "The crystal's structure or ground state is in some doubt; see the notes after the results.", "structure": {"cell": {"a": 4.562, "c": 8.894}, "sites": [["Li", "2a", 0, 0, 0], ["Co", "2a", 0, 0, 0.3288], ["Al", "2a", 0, 0, 0.6647], ["F", "4c", 0.1905, 0.1905, 0.5146], ["F", "4c", 0.1877, 0.1877, 0.8169], ["F", "4c", 0.2185, 0.2185, 0.1626]], "relaxed_in": "r²SCAN+U (U = 2.3 eV on Co)", "starting_structure": "a guess, made by putting other elements into a known structure and scaling its cell"}, "values": {"filled_shells": {"Co 3d": {"electrons_per_atom": 7.1, "centre_eV": -1.99, "lower_mark_eV": -5.3, "upper_mark_eV": -0.1}, "Al 3p": {"electrons_per_atom": 0.5, "centre_eV": -5.31, "lower_mark_eV": -6.1, "upper_mark_eV": -3.6}, "F 2p": {"electrons_per_atom": 5.7, "centre_eV": -3.99, "lower_mark_eV": -6.0, "upper_mark_eV": -2.4}}, "shares_within_0.3_eV_of_the_valence_band_top_percent": {"Co 3d": 89, "F 2p": 11}, "shares_within_0.3_eV_of_the_conduction_band_bottom_percent": {"Co 3d": 97, "F 2p": 3}, "shares_of_the_highest_filled_state_percent": {"Co 3d": 87, "F 2p": 13}, "shares_of_the_lowest_empty_state_percent": {"Co 3d": 97, "F 2p": 3}}, "ground_state": {"method": "r²SCAN+U", "program": "our DFT code", "energy_above_hull_meV_per_atom": 0, "magnetic_order": "antiferromagnetic", "kind_of_order_is_decided_in_this_method": false}, "notes_on_the_results": {"notes": ["The remaining notes are on the crystal's structure and ground state.", "The magnetic order is undecided, since the lowest states are too close to rank with confidence.", "The electrons with a U may settle in several states, and this is the lowest that a search found in this cell."]}, "run_times": {"this_property": ["Our DFT code, r²SCAN+U single point with density of states (36 atoms, 54 k-points, 504-point k-mesh for the density of states, spin-polarised): 4.7 min on 16 vCPUs (Intel Xeon)."]}}